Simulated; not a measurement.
{"formula": "RbLaCdS3", "space_group": "Cmcm", "property": "effective masses", "method": {"name": "r²SCAN+rVV10 without spin–orbit coupling or phonons, as the bare bands' conductivity masses, averaged over each edge's carriers at 300 K", "program": "The DFT code and BoltzTraP2 26.3.1", "known_error": "In our tests against HSE06 with spin–orbit coupling, r²SCAN's mean masses were 8% off for the electrons of 12 semiconductors and 13% off for the holes of nine, which were mostly too light."}, "notes": ["A carrier's mass is the harmonic mean over directions.", "The distance to the next band is the least at one k-point, among the states within 0.1 eV of the edge.", "Coordinates of k are in the reciprocal axes of the conventional cell.", "The remaining notes are on the crystal's structure and ground state.", "The gap in r²SCAN+rVV10 is typically 20 to 30% too narrow, by our tests."], "structure": {"cell": {"a": 4.291, "b": 14.435, "c": 11.191}, "sites": [["Rb", "4c", 0, 0.2577, 0.25], ["La", "4a", 0, 0, 0], ["Cd", "4c", 0, 0.5389, 0.25], ["S", "4c", 0, 0.9366, 0.25], ["S", "8f", 0, 0.3731, 0.5592]], "relaxed_in": "r²SCAN+rVV10", "starting_structure": "a calculated one from the Alexandria database"}, "values": {"electron_mass_mₑ": 0.36, "electron_masses_by_direction_mₑ": {"along a": 0.29, "along c": 0.34, "along b": 0.52}, "electron_density_of_states_mass_mₑ": 0.36, "effective_density_of_conduction_states_at_300_K_per_cm3": 5.4e+18, "conduction_bottom_at": "Γ", "distance_to_the_next_conduction_band_eV": 0.45, "hole_mass_mₑ": 2.7, "hole_masses_by_direction_mₑ": {"along b": 1.9, "along a": 2.1, "along c": 7.7}, "hole_density_of_states_mass_mₑ": 6.0, "effective_density_of_valence_states_at_300_K_per_cm3": 3.7e+20, "valence_top_at": "near k = (0.11, 0, 0)", "distance_to_the_next_valence_band_eV": 0.0}, "ground_state": {"method": "r²SCAN+rVV10", "program": "dft", "energy_above_hull_meV_per_atom": 32, "magnetic_order": "none"}, "notes_on_the_results": {"notes": ["The valence band comes within 0.02 eV of its top at Γ too."]}, "run_times": {"this_property": ["r²SCAN+rVV10 single point with band energies, 6 runs (12 atoms, 24 k-points): from 6 s (bands at 42 k-points) to 47 s (bands at 320 k-points) on 16 vCPUs, summing to 2.2 min.", "r²SCAN+rVV10 single point with band energies (12 atoms, 24 k-points, bands at 1 k-point): 9 s on 4 vCPUs (Intel Xeon).", "BoltzTraP2, band interpolation and Boltzmann transport (12 atoms, 7 bands, 575 irreducible k-points): 15 s on 4 vCPUs (Intel Xeon).", "Together these used 37 vCPU-minutes."]}}